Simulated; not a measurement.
{"material": "amorphous SiO₂/largely crystalline HfO₂ with an oxide layer of 50% V and 50% Zr", "family": "dipole layers between amorphous silica and largely crystalline hafnia", "design": {"dopant": "V", "codopant": "Zr", "share": 50}, "added_cations_1e14_per_cm2": {"V": 3.63, "Zr": 3.63}, "method": "Learned potentials made this structure. NEP89 quenched the two films, and PET-MAD relaxed them, and then, with every mass set to 25 u, melted the middle of the stack at 5000 K, held it at 3200 K for 4.5 ps, cooled it to 1400 K in 9 ps and then to 100 K, and relaxed it. r²SCAN at 500 eV (PAW, Γ point, dipole correction) then relaxed it for up to 12 steps, towards 0.12 eV/Å. Atoms tagged 0 stayed where the potentials put them, and those tagged 2 moved as one body. The undoped stacks' and crystalline oxides' values were calculated beforehand in the DFT code, with the same PAW files. A threshold shift is the vacuum step of a blank, which is the same stack with a layer of HfO₂, less this stack's.", "check_against_measurements": "This method missed its check: for six elements, differences between mean shifts were 0.32 V off, where 0.25 was allowed and predicting no change gives 0.44. That supports a large change's direction, and not its size. The other quantities are unchecked. No measured shift was compared for V. No measured shift was compared for Zr.", "limits": "There is no silicon channel, gate metal or fixed charge, and the layer was put at the interface by hand. The potentials have no explicit long-range electrostatics. PET-MAD's energies favour large dipoles more than r²SCAN's do, so it probably exaggerates differences between layers. The slab's free faces can set its gap. The melt's height is fixed by an assumed volume for each oxide, which the added thickness mostly repeats.", "note": "This is one small glass. Its step scatters from glass to glass by 0.6 to 1.2 V, depending on the layer, so only the mean of many is a prediction. A state's shares are as the DFT code divides it among the atoms, and another division would give other shares.", "zero_of_the_shifts": "The blank only adds HfO₂ to HfO₂, which should shift nothing, yet its vacuum step lies 0.26 ± 0.05 V from that of the stack with no layer, for an unknown cause. So the zero of these shifts is unsure by about that much, and those from the blank were mostly more negative than the measured ones. This layer's mean shift is negative from the blank and positive from the stack with no layer, so the calculation doesn't show which way it moves a threshold.", "threshold_shift_of_all_cells_V": {"mean": -0.211, "standard_error": 0.069, "cells": 127, "mean_from_the_stack_with_no_layer": 0.052}, "r2SCAN": {"vacuum_step_hafnia_less_silica_eV": -1.023, "slab_gap_eV": 2.157, "highest_filled_state_shares": {"O": 0.95, "Si": 0.0, "Hf": 0.05, "Zr": 0.0, "V": 0.0}, "lowest_empty_state_shares": {"O": 0.27, "Si": 0.0, "Hf": 0.02, "Zr": 0.01, "V": 0.7}, "threshold_shift_V": -0.883, "largest_force_left_eV_per_angstrom": 0.108, "dopants": {"V": {"effective_coordination_number": 3.82, "oxygen_bond_angstrom": 1.712, "share_of_its_oxygens_on_Si": 0.07, "share_of_its_oxygens_on_Hf": 0.33}, "Zr": {"effective_coordination_number": 5.59, "oxygen_bond_angstrom": 2.098, "share_of_its_oxygens_on_Si": 0.24, "share_of_its_oxygens_on_Hf": 0.38}}, "Si_O_Si_bridges": 44, "oxygens_on_one_Si": 8, "O_O_bonds": 0}, "structure_from_the_learned_potentials": {"cell_angstrom": [10.5, 10.5, 30.0], "elements": "O O O O O Si O Si O O O O Si O Si O Si O Si O O O O Si O Si Si Si O Si O O O Si O Si Si O Si Si O O Si O O Si O Si O O O O O O O Si Si O O O O Si O O O O O O Si O O Si O Hf O O O O Hf Hf O O Hf O O Hf O O Hf O Hf O O O O O Hf O Hf O O O O O O O Hf O O O Hf Hf Hf O O Hf O Hf Hf O O O Hf Hf Hf O O O O O O Hf Hf Hf O O Hf O O O O O O Hf Zr O O Zr O O V O O O Zr O V O O V O O O O O Zr V O O O", "tags": "00010111010101100110000000010110111000000010110111001100010111111011110112222121121122112121222212112222122121122112121222111122211211121111121211111111111111111111111111", "positions_angstrom": [[1.98, 3.914, 8.084], [7.871, 2.614, 8.202], [5.545, 5.747, 6.706], [3.261, 7.779, 12.245], [4.013, 0.08, 6.126], [0.869, 0.724, 12.212], [6.782, 3.966, 13.189], [1.515, 3.49, 13.644], [9.98, 6.447, 5.325], [5.6, 1.596, 9.587], [4.756, 4.007, 8.474], [1.953, 10.128, 12.853], [0.583, 4.335, 8.814], [6.608, 9.7, 10.312], [6.666, 5.625, 13.281], [0.914, 9.46, 9.064], [7.845, 2.907, 6.587], [0.971, 2.037, 13.106], [2.051, 10.495, 9.655], [8.814, 4.104, 6.066], [8.344, 1.584, 5.752], [6.611, 7.559, 8.383], [1.002, 4.284, 5.671], [5.262, 9.753, 6.742], [1.362, 9.98, 6.55], [8.335, 0.04, 6.274], [10.143, 5.045, 6.165], [6.798, 0.798, 10.436], [5.351, 8.254, 6.119], [6.963, 3.21, 11.763], [8.342, 3.427, 10.845], [2.798, 0.661, 8.378], [0.608, 8.894, 14.881], [3.26, 9.386, 12.173], [4.896, 7.118, 16.964], [9.176, 7.733, 5.963], [5.084, 4.227, 6.904], [10.095, 8.07, 7.26], [2.203, 3.553, 6.496], [0.196, 9.522, 7.615], [6.27, 3.27, 6.336], [4.989, 9.603, 8.329], [4.412, 9.894, 14.7], [9.394, 0.018, 7.529], [8.361, 1.021, 9.979], [4.313, 6.794, 11.48], [2.123, 1.965, 6.191], [2.58, 4.38, 10.927], [4.51, 9.916, 13.063], [5.343, 6.184, 12.548], [6.756, 10.362, 6.613], [8.835, 9.25, 5.345], [0.429, 7.468, 12.585], [5.029, 7.697, 10.366], [10.26, 2.956, 8.987], [2.582, 0.539, 6.779], [6.294, 7.138, 6.836], [3.191, 9.83, 10.608], [7.734, 7.048, 6.155], [9.416, 6.178, 15.481], [5.795, 3.852, 10.839], [4.872, 3.06, 9.776], [3.343, 3.046, 10.354], [2.437, 4.159, 12.501], [1.226, 0.991, 10.658], [10.331, 5.324, 7.767], [3.509, 5.666, 10.68], [1.104, 4.766, 10.288], [8.783, 2.526, 9.533], [1.619, 6.582, 16.996], [3.7, 4.014, 6.088], [5.82, 8.637, 9.353], [5.717, 9.276, 15.371], [1.801, 7.322, 23.148], [5.298, 0.639, 24.675], [0.05, 0.952, 22.849], [5.297, 3.446, 24.613], [1.531, 4.545, 19.767], [8.801, 2.072, 23.143], [3.02, 7.914, 16.974], [1.523, 9.825, 20.286], [1.798, 0.639, 24.671], [1.964, 0.837, 18.988], [5.281, 1.332, 17.235], [5.302, 8.699, 24.622], [5.302, 7.323, 23.152], [1.883, 7.414, 21.092], [10.166, 0.646, 15.461], [3.551, 9.987, 24.247], [3.464, 2.393, 18.879], [0.052, 9.989, 24.245], [3.483, 7.779, 18.906], [3.55, 0.953, 22.855], [8.801, 5.886, 24.673], [5.296, 5.885, 24.675], [7.054, 8.731, 22.67], [8.663, 0.71, 19.41], [0.05, 6.205, 22.853], [6.683, 7.719, 16.145], [5.094, 7.674, 20.905], [1.799, 5.885, 24.669], [3.55, 6.206, 22.853], [1.797, 3.446, 24.608], [7.05, 6.207, 22.86], [2.007, 9.634, 17.485], [3.544, 3.475, 22.658], [0.048, 4.735, 24.238], [3.859, 10.498, 19.66], [0.05, 8.726, 22.667], [10.464, 6.803, 19.011], [0.076, 3.25, 20.512], [3.546, 4.736, 24.239], [5.299, 2.071, 23.146], [8.721, 2.169, 20.986], [9.068, 4.534, 20.086], [7.052, 9.989, 24.251], [5.285, 2.591, 20.908], [1.799, 2.071, 23.14], [5.296, 6.736, 19.15], [1.804, 8.697, 24.617], [8.799, 3.447, 24.612], [0.045, 3.477, 22.655], [3.42, 3.648, 20.47], [7.19, 3.703, 20.533], [0.131, 8.271, 20.451], [6.757, 5.564, 20.095], [7.048, 3.48, 22.66], [7.05, 0.956, 22.862], [8.802, 8.698, 24.625], [0.236, 4.465, 13.782], [0.111, 4.271, 17.356], [7.048, 4.736, 24.244], [5.356, 1.254, 19.228], [3.342, 8.786, 20.625], [6.829, 0.13, 19.781], [8.805, 0.64, 24.672], [8.516, 6.411, 19.314], [9.537, 9.542, 19.386], [1.872, 2.25, 21.007], [10.005, 10.394, 12.457], [8.848, 8.202, 13.787], [3.559, 8.729, 22.665], [7.09, 7.439, 18.219], [8.802, 7.325, 23.153], [6.826, 2.607, 16.623], [8.24, 9.125, 16.258], [8.395, 1.148, 17.475], [9.705, 6.128, 13.439], [3.667, 0.794, 15.174], [3.175, 8.902, 15.186], [9.171, 4.772, 16.402], [8.032, 5.976, 12.46], [6.735, 1.588, 11.882], [0.093, 1.741, 19.205], [3.602, 2.626, 16.45], [5.292, 3.643, 16.074], [10.296, 8.87, 13.401], [2.69, 4.361, 17.402], [7.355, 1.116, 15.186], [1.415, 5.179, 18.006], [1.861, 1.542, 17.046], [6.889, 2.782, 18.789], [8.033, 5.104, 17.569], [6.723, 6.272, 14.767], [8.501, 3.5, 15.584], [1.665, 0.036, 15.686], [8.582, 0.262, 15.972], [4.28, 5.095, 19.558], [8.862, 7.385, 21.026], [2.415, 3.247, 14.938]]}, "structure_after_r2SCAN": {"cell_angstrom": [10.5, 10.5, 30.0], "elements": "O O O O O Si O Si O O O O Si O Si O Si O Si O O O O Si O Si Si Si O Si O O O Si O Si Si O Si Si O O Si O O Si O Si O O O O O O O Si Si O O O O Si O O O O O O Si O O Si O Hf O O O O Hf Hf O O Hf O O Hf O O Hf O Hf O O O O O Hf O Hf O O O O O O O Hf O O O Hf Hf Hf O O Hf O Hf Hf O O O Hf Hf Hf O O O O O O Hf Hf Hf O O Hf O O O O O O Hf Zr O O Zr O O V O O O Zr O V O O V O O O O O Zr V O O O", "tags": "00010111010101100110000000010110111000000010110111001100010111111011110112222121121122112121222212112222122121122112121222111122211211121111121211111111111111111111111111", "positions_angstrom": [[1.98, 3.914, 8.084], [7.871, 2.614, 8.202], [5.545, 5.747, 6.706], [3.219, 7.799, 12.239], [4.013, 0.08, 6.126], [0.85, 0.758, 12.217], [6.766, 3.987, 13.173], [1.496, 3.534, 13.652], [9.98, 6.447, 5.325], [5.586, 1.602, 9.598], [4.756, 4.007, 8.474], [1.94, 10.169, 12.869], [0.583, 4.335, 8.814], [6.616, 9.706, 10.304], [6.627, 5.639, 13.251], [0.914, 9.46, 9.064], [7.845, 2.907, 6.587], [0.939, 2.102, 13.063], [2.036, 10.507, 9.655], [8.814, 4.104, 6.066], [8.344, 1.584, 5.752], [6.611, 7.559, 8.383], [1.002, 4.284, 5.671], [5.262, 9.753, 6.742], [1.362, 9.98, 6.55], [8.335, 0.04, 6.274], [10.143, 5.045, 6.165], [6.796, 0.806, 10.435], [5.351, 8.254, 6.119], [6.962, 3.22, 11.756], [8.339, 3.436, 10.838], [2.798, 0.661, 8.378], [0.636, 8.828, 14.879], [3.235, 9.409, 12.173], [4.895, 7.184, 16.93], [9.176, 7.733, 5.963], [5.084, 4.227, 6.904], [10.095, 8.07, 7.26], [2.203, 3.553, 6.496], [0.196, 9.522, 7.615], [6.27, 3.27, 6.336], [4.989, 9.603, 8.329], [4.422, 9.911, 14.677], [9.394, 0.018, 7.529], [8.362, 1.027, 9.978], [4.276, 6.823, 11.467], [2.123, 1.965, 6.191], [2.568, 4.404, 10.934], [4.502, 9.926, 13.035], [5.297, 6.193, 12.531], [6.756, 10.362, 6.613], [8.835, 9.25, 5.345], [0.339, 7.491, 12.58], [5.013, 7.725, 10.369], [10.26, 2.956, 8.987], [2.582, 0.539, 6.779], [6.294, 7.138, 6.836], [3.17, 9.847, 10.61], [7.734, 7.048, 6.155], [9.286, 6.149, 15.531], [5.793, 3.862, 10.835], [4.861, 3.07, 9.783], [3.338, 3.066, 10.378], [2.416, 4.22, 12.512], [1.203, 0.996, 10.655], [10.331, 5.324, 7.767], [3.482, 5.695, 10.655], [1.094, 4.767, 10.286], [8.783, 2.532, 9.531], [1.582, 6.491, 16.862], [3.7, 4.014, 6.088], [5.824, 8.642, 9.352], [5.738, 9.279, 15.306], [1.767, 7.145, 23.08], [5.265, 0.462, 24.607], [0.017, 0.776, 22.781], [5.264, 3.269, 24.545], [1.498, 4.394, 19.744], [8.768, 1.895, 23.074], [2.966, 7.849, 16.924], [1.518, 9.677, 20.233], [1.765, 0.463, 24.602], [1.956, 0.707, 18.945], [5.293, 1.344, 17.157], [5.268, 8.522, 24.553], [5.268, 7.146, 23.084], [1.854, 7.26, 21.032], [10.175, 0.597, 15.367], [3.518, 9.811, 24.179], [3.454, 2.273, 18.829], [0.019, 9.813, 24.177], [3.377, 7.55, 18.852], [3.516, 0.777, 22.787], [8.767, 5.71, 24.604], [5.262, 5.709, 24.607], [7.021, 8.554, 22.602], [8.655, 0.573, 19.325], [0.017, 6.029, 22.785], [6.691, 7.719, 16.109], [5.081, 7.534, 20.802], [1.765, 5.709, 24.6], [3.516, 6.03, 22.784], [1.763, 3.27, 24.54], [7.016, 6.03, 22.792], [1.964, 9.556, 17.442], [3.51, 3.299, 22.59], [0.014, 4.558, 24.169], [3.855, 10.322, 19.542], [0.016, 8.55, 22.599], [10.493, 6.614, 18.94], [0.056, 3.091, 20.45], [3.513, 4.559, 24.171], [5.266, 1.895, 23.078], [8.686, 1.993, 20.918], [9.038, 4.362, 20.044], [7.018, 9.812, 24.183], [5.254, 2.411, 20.862], [1.766, 1.894, 23.071], [5.278, 6.59, 19.067], [1.77, 8.52, 24.548], [8.766, 3.271, 24.543], [0.012, 3.3, 22.586], [3.38, 3.511, 20.42], [7.151, 3.569, 20.5], [0.12, 8.124, 20.385], [6.753, 5.427, 20.01], [7.015, 3.304, 22.592], [7.017, 0.78, 22.793], [8.768, 8.522, 24.556], [0.224, 4.52, 13.839], [0.137, 4.178, 17.28], [7.015, 4.56, 24.176], [5.333, 1.13, 19.144], [3.319, 8.622, 20.546], [6.812, -0.034, 19.578], [8.772, 0.463, 24.604], [8.522, 6.215, 19.247], [9.537, 9.408, 19.319], [1.849, 2.075, 20.944], [9.993, 10.417, 12.481], [8.813, 8.23, 13.858], [3.526, 8.553, 22.597], [7.137, 7.212, 18.098], [8.768, 7.149, 23.085], [6.844, 2.678, 16.636], [8.198, 9.179, 16.302], [8.456, 1.202, 17.421], [9.634, 6.163, 13.488], [3.668, 0.809, 15.133], [3.195, 8.912, 15.172], [9.185, 4.628, 16.31], [7.996, 6.021, 12.447], [6.736, 1.598, 11.879], [0.081, 1.591, 19.149], [3.603, 2.62, 16.442], [5.284, 3.694, 16.121], [10.265, 8.892, 13.435], [2.701, 4.336, 17.444], [7.335, 1.132, 15.164], [1.378, 5.149, 17.975], [1.872, 1.482, 17.014], [6.826, 2.668, 18.778], [7.998, 4.721, 17.5], [6.678, 6.268, 14.739], [8.534, 3.416, 15.403], [1.674, 0.018, 15.644], [8.571, 0.293, 15.929], [4.301, 4.947, 19.558], [8.853, 7.207, 20.933], [2.396, 3.258, 14.94]]}, "run_times": ["melt and quench of 2 cells with the learned potential PET-MAD, 64 runs (170 atoms): 2,926 to 6,431 s each on 4 vCPUs (AMD EPYC, Intel Xeon).", "r²SCAN relaxation, 128 runs (170 atoms): 110 to 1,240 s each on 16 vCPUs (AMD EPYC, Intel Xeon).", "HSE06 single point, 3 runs (170 atoms): 637 to 2,384 s each on 16 vCPUs (AMD EPYC, Intel Xeon)."]}